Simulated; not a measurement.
{"formula": "Ca3Zn3Al", "space_group": "C2/m", "property": "electric field gradients and quadrupole couplings", "method": {"name": "r²SCAN", "program": "dft", "known_error": "In our tests on 74 crystals, 83 quadrupole couplings of various elements lay typically 10% from the measured ones, and within 25% four times in five, though small ones can be far off."}, "notes": ["The gradients are for atoms at rest. Vzz is the tensor's principal value of largest size. A coupling is the size of eQVzz/h, for the isotope's tabulated quadrupole moment Q (Stone, IAEA, INDC(NDS)-0833, 2021). A site's number counts its element's sites in the structure's order."], "caution": "Some of these results are doubtful; see the notes after them.", "structure": {"cell": {"a": 11.238, "b": 4.35, "c": 14.782, "beta": 110.15}, "sites": [["Ca", "4i", 0.0241, 0, 0.3828], ["Ca", "4i", 0.1053, 0, 0.9204], ["Ca", "4i", 0.2505, 0, 0.2329], ["Zn", "4i", 0.3749, 0, 0.4603], ["Zn", "4i", 0.4029, 0, 0.9213], ["Zn", "4i", 0.446, 0, 0.7607], ["Al", "4i", 0.2546, 0, 0.5887]], "relaxed_in": "r²SCAN", "starting_structure": "a calculated one from the Alexandria database"}, "values": {"sites": {"Ca1": {"Vzz_1e21_V_per_m2": 1.4, "asymmetry": 0.0, "isotope": "43Ca", "quadrupole_coupling_size_MHz": 1.38, "highest_NQR_line_MHz": 0.295}, "Ca2": {"Vzz_1e21_V_per_m2": -0.89, "asymmetry": 0.65, "isotope": "43Ca", "quadrupole_coupling_size_MHz": 0.873, "highest_NQR_line_MHz": 0.179}, "Ca3": {"Vzz_1e21_V_per_m2": -0.76, "asymmetry": 0.79, "isotope": "43Ca", "quadrupole_coupling_size_MHz": 0.746, "highest_NQR_line_MHz": 0.149}, "Zn1": {"Vzz_1e21_V_per_m2": -2.81, "asymmetry": 0.96, "isotope": "67Zn", "quadrupole_coupling_size_MHz": 8.29, "highest_NQR_line_MHz": 2.21}, "Zn2": {"Vzz_1e21_V_per_m2": -4.96, "asymmetry": 0.53, "isotope": "67Zn", "quadrupole_coupling_size_MHz": 14.6, "highest_NQR_line_MHz": 4.19}, "Zn3": {"Vzz_1e21_V_per_m2": 3.32, "asymmetry": 0.96, "isotope": "67Zn", "quadrupole_coupling_size_MHz": 9.78, "highest_NQR_line_MHz": 2.6}, "Al": {"Vzz_1e21_V_per_m2": -1.49, "asymmetry": 0.89, "Vzz_axis": "at 58° to its shortest bond (to Zn)", "isotope": "27Al", "quadrupole_coupling_size_MHz": 5.27, "highest_NQR_line_MHz": 1.42}}}, "ground_state": {"method": "r²SCAN", "program": "dft", "energy_above_hull_meV_per_atom": 18, "magnetic_order": "none"}, "notes_on_the_results": {"notes": ["By Löwdin's projections, Al's p orbital along the axis of Vzz holds 1.12 electrons, and the two across it 0.97 each on average. These counts move charge from anions to cations, so they compare only between sites with like neighbours, and to about 0.03 electron. In our tests an imbalance of under 0.2 electron followed the gradient poorly.", "At Ca1, Ca2, Ca3, Zn1, Zn2 and Zn3, a coarser mesh of k-points may change the gradient by up to a quarter, or by 0.04 × 10²¹ V/m² where it is small.", "Where the asymmetry is near 1, Vzz's sign and axis say little.", "The remaining notes are on the crystal's structure and ground state.", "Another structure of this formula, one built by analogy with a form of Ca₃Ni₃Al, in space group Cmcm, lies 15 meV per atom below the crystal."]}, "run_times": {"this_property": ["r²SCAN single point with electric field gradients, 2 runs (14 atoms): 14 s (288 k-points) and 30 s (720 k-points) on 16 vCPUs (AMD EPYC).", "r²SCAN single point (14 atoms, 288 k-points): 22 s on 16 vCPUs (AMD EPYC).", "Together these used 18 vCPU-minutes."]}}